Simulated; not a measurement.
{"formula": "SrIn2Sn2", "space_group": "R-3m", "property": "band gap", "method": {"name": "HSE06, without phonons or spin–orbit coupling", "program": "dft", "known_error": "In our tests HSE06 closed several narrow gaps, of up to 0.3 eV, and an optical one of 0.75 eV. A zero can also be false where the real crystal has a lower symmetry."}, "notes": ["The remaining notes are on the crystal's structure and ground state.", "r²SCAN puts grey tin, the reference for Sn, about 0.1 eV per atom too far below white tin, the metal (against the real difference in Mehl et al., arXiv:2010.07168). So a metal's formation energy can be about 0.1 eV too high for each Sn atom, as our fit to measured intermetallics also finds, with a wide scatter. That changes its energy above the hull only where elemental Sn is a competing phase."], "caution": "The crystal's structure or ground state is in some doubt; see the notes after the results.", "values": {"band_gap_eV": 0.0, "band_gap_with_spin_orbit_eV": null}, "structure": {"cell": {"a": 5.174, "c": 19.395}, "sites": [["Sr", "3a", 0, 0, 0], ["In", "6c", 0, 0, 0.2122], ["Sn", "6c", 0, 0, 0.4258]], "relaxed_in": "r²SCAN", "starting_structure": "a calculated one from the Alexandria database"}, "ground_state": {"method": "r²SCAN", "program": "dft", "energy_above_hull_meV_per_atom": 99, "band_gap_eV": 0.0, "band_gap_with_spin_orbit_eV": 0.0, "magnetic_order": "none"}, "notes_on_the_results": {"notes": ["HSE06 with spin–orbit coupling wasn't run, since so plain a metal would have no gap with it either.", "The remaining notes are on the crystal's structure and ground state.", "Another structure of this formula, one from Alexandria in space group P-3m1, lies 91 meV per atom below the crystal."]}, "run_times": {"this_property": ["HSE06 single point with band energies (5 atoms, 108 k-points, bands at 5 k-points): 32 s on 16 vCPUs (Intel Xeon)."]}}